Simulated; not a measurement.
{"material": "amorphous SiO₂/largely crystalline HfO₂ with an oxide layer of 75% Ta and 25% Sc", "family": "dipole layers between amorphous silica and largely crystalline hafnia", "design": {"dopant": "Sc", "codopant": "Ta", "share": 75}, "added_cations_1e14_per_cm2": {"Sc": 1.81, "Ta": 5.44}, "method": "Learned potentials made this structure. NEP89 quenched the two films, and PET-MAD relaxed them, and then, with every mass set to 25 u, melted the middle of the stack at 5000 K, held it at 3200 K for 4.5 ps, cooled it to 1400 K in 9 ps and then to 100 K, and relaxed it. r²SCAN at 500 eV (PAW, Γ point, dipole correction) then relaxed it for up to 12 steps, towards 0.12 eV/Å. Atoms tagged 0 stayed where the potentials put them, and those tagged 2 moved as one body. The undoped stacks' and crystalline oxides' values were calculated beforehand in the DFT code, with the same PAW files. A threshold shift is the vacuum step of a blank, which is the same stack with a layer of HfO₂, less this stack's.", "check_against_measurements": "This method missed its check: for six elements, differences between mean shifts were 0.32 V off, where 0.25 was allowed and predicting no change gives 0.44. That supports a large change's direction, and not its size. The other quantities are unchecked. Measured with Sc alone, in other stacks: −0.05 V for a whole film of its oxide, with fixed charge taken out (Adachi et al., ECS Transactions 11(4), 157, 2007).", "limits": "There is no silicon channel, gate metal or fixed charge, and the layer was put at the interface by hand. The potentials have no explicit long-range electrostatics. PET-MAD's energies favour large dipoles more than r²SCAN's do, so it probably exaggerates differences between layers. The slab's free faces can set its gap. The melt's height is fixed by an assumed volume for each oxide, which the added thickness mostly repeats.", "note": "This is one small glass. Its step scatters from glass to glass by 0.6 to 1.2 V, depending on the layer, so only the mean of many is a prediction. A state's shares are as the DFT code divides it among the atoms, and another division would give other shares.", "zero_of_the_shifts": "The blank only adds HfO₂ to HfO₂, which should shift nothing, yet its vacuum step lies 0.26 ± 0.05 V from that of the stack with no layer, for an unknown cause. So the zero of these shifts is unsure by about that much, and those from the blank were mostly more negative than the measured ones. This layer's mean shift is negative from the blank and positive from the stack with no layer, so the calculation doesn't show which way it moves a threshold.", "threshold_shift_of_all_cells_V": {"mean": -0.075, "standard_error": 0.071, "cells": 124, "mean_from_the_stack_with_no_layer": 0.193}, "r2SCAN": {"vacuum_step_hafnia_less_silica_eV": -3.076, "slab_gap_eV": 3.122, "highest_filled_state_shares": {"O": 0.95, "Si": 0.03, "Hf": 0.0, "Ta": 0.0, "Sc": 0.01}, "lowest_empty_state_shares": {"O": 0.37, "Si": 0.0, "Hf": 0.11, "Ta": 0.51, "Sc": 0.0}, "threshold_shift_V": 1.132, "largest_force_left_eV_per_angstrom": 0.06, "dopants": {"Sc": {"effective_coordination_number": 4.69, "oxygen_bond_angstrom": 2.049, "share_of_its_oxygens_on_Si": 0.6, "share_of_its_oxygens_on_Hf": 0.5}, "Ta": {"effective_coordination_number": 4.87, "oxygen_bond_angstrom": 1.919, "share_of_its_oxygens_on_Si": 0.31, "share_of_its_oxygens_on_Hf": 0.5}}, "Si_O_Si_bridges": 41, "oxygens_on_one_Si": 14, "O_O_bonds": 0}, "structure_from_the_learned_potentials": {"cell_angstrom": [10.5, 10.5, 30.0], "elements": "O O O O O Si Si O Si Si Si Si O O O O O O Si O O O Si O Si Si O Si Si O O O O O O Si O O O O Si O O O O Si Si Si O O O Si Si Si O O O O O O O Si O O O Si O O Si Si O O Hf Hf O Hf Hf O Hf O O O O O Hf O O O O Hf O O Hf Hf Hf Hf Hf O Hf O O Hf Hf O O O O O O O O Hf O O Hf O Hf O O O O O Hf O O Hf O O O O O Hf O O O O Hf O Hf O O O Hf O O O O Ta O O O O O Ta Ta Sc O O O O O Ta Sc O Ta O O O Ta O", "tags": "11100010101011010011110001001100010111001110101101010011110111000111000021212112221112111112212111112221211122222222222121111112212221112112122211111111111111111111111111", "positions_angstrom": [[6.945, 0.649, 9.752], [1.342, 7.902, 10.112], [8.987, 1.005, 16.509], [3.056, 2.138, 5.607], [9.836, 2.84, 7.899], [6.588, 8.017, 8.856], [6.576, 5.969, 13.45], [6.633, 6.939, 7.652], [2.86, 8.219, 9.662], [5.746, 5.693, 7.164], [6.33, 1.617, 10.931], [9.728, 3.36, 6.345], [8.88, 10.122, 10.99], [3.833, 0.134, 14.018], [7.892, 8.933, 8.702], [0.556, 0.252, 12.205], [4.562, 0.267, 6.774], [6.863, 2.815, 7.839], [8.027, 6.5, 11.088], [2.574, 1.753, 12.083], [8.926, 0.576, 13.716], [6.786, 7.237, 10.28], [1.737, 2.535, 6.44], [1.404, 1.349, 7.516], [3.181, 6.99, 7.02], [0.426, 6.542, 10.188], [0.522, 5.616, 8.848], [4.098, 9.515, 7.64], [9.565, 10.22, 12.467], [4.953, 8.445, 13.208], [2.936, 9.624, 8.792], [5.341, 8.984, 8.53], [10.031, 4.957, 6.47], [0.008, 2.857, 12.179], [1.696, 6.51, 6.618], [0.967, 1.714, 11.604], [3.98, 8.105, 10.834], [2.871, 6.884, 12.739], [3.284, 7.019, 8.654], [5.412, 4.876, 8.525], [4.358, 9.184, 14.49], [0.718, 1.657, 9.973], [8.116, 4.912, 11.085], [1.871, 3.975, 7.209], [5.142, 0.966, 11.872], [6.883, 3.196, 6.245], [1.622, 5.885, 12.867], [3.938, 1.35, 12.879], [3.531, 8.483, 6.518], [2.175, 4.515, 13.498], [0.426, 2.668, 5.484], [4.298, 7.339, 12.224], [5.512, 3.273, 8.64], [0.095, 1.511, 8.472], [9.43, 7.082, 10.505], [7.781, 6.871, 12.733], [0.974, 5.626, 11.404], [6.353, 6.407, 15.016], [6.562, 4.777, 6.115], [8.139, 8.252, 15.711], [5.439, 9.066, 15.692], [8.325, 10.302, 9.464], [9.449, 0.382, 8.374], [4.343, 6.039, 6.439], [8.344, 2.953, 5.637], [8.373, 1.395, 14.981], [5.535, 2.812, 10.16], [0.585, 6.662, 13.798], [0.892, 5.282, 7.31], [4.426, 1.811, 6.398], [4.299, 2.592, 7.821], [5.72, 2.302, 5.549], [7.24, 1.838, 24.086], [0.305, 3.1, 20.33], [1.988, 0.694, 24.505], [0.131, 8.399, 20.39], [3.74, 1.844, 24.085], [3.602, 4.277, 18.744], [7.751, 4.644, 15.783], [1.985, 5.948, 24.513], [0.237, 3.097, 22.506], [8.988, 8.387, 24.454], [6.865, 6.351, 19.939], [1.978, 10.181, 17.091], [5.371, 0.233, 18.965], [5.492, 0.694, 24.508], [1.06, 2.004, 14.955], [5.517, 9.211, 20.733], [1.962, 9.594, 20.791], [7.332, 8.222, 20.239], [8.9, 9.437, 20.865], [0.235, 5.623, 22.698], [3.735, 7.098, 24.083], [2.034, 0.399, 19.052], [8.988, 9.755, 22.976], [7.224, 2.614, 20.441], [5.543, 5.324, 18.775], [5.986, 3.756, 16.5], [9.228, 0.674, 18.521], [9.082, 4.088, 17.321], [8.985, 5.946, 24.516], [0.237, 1.84, 24.086], [5.489, 9.759, 22.98], [4.053, 6.441, 19.811], [5.487, 5.95, 24.512], [8.878, 2.971, 14.929], [3.675, 9.436, 18.863], [2.118, 4.362, 20.853], [7.24, 0.372, 22.688], [5.487, 3.136, 24.46], [8.988, 3.132, 24.468], [1.987, 9.761, 22.976], [1.984, 8.389, 24.449], [0.237, 8.349, 22.496], [7.238, 7.095, 24.085], [0.237, 0.376, 22.69], [8.987, 4.505, 22.993], [7.247, 3.095, 22.507], [5.484, 8.39, 24.455], [2.051, 6.966, 17.794], [3.738, 8.35, 22.496], [5.448, 1.588, 20.59], [8.715, 5.28, 18.949], [5.391, 4.162, 20.815], [7.48, 6.059, 17.422], [3.601, 8.238, 20.431], [3.701, 1.483, 18.894], [7.242, 8.344, 22.498], [3.736, 5.622, 22.7], [7.096, 3.898, 18.964], [3.741, 0.376, 22.692], [5.488, 4.51, 22.99], [1.989, 3.135, 24.46], [1.732, 7.064, 20.406], [6.791, 8.827, 18.345], [7.316, 0.915, 19.096], [0.236, 7.097, 24.082], [9.001, 4.3, 20.8], [3.778, 2.896, 20.391], [8.986, 0.689, 24.506], [9.216, 1.824, 20.272], [7.239, 5.622, 22.699], [1.985, 4.508, 22.989], [3.739, 3.098, 22.503], [4.238, 2.565, 13.97], [3.476, 2.62, 16.354], [3.074, 8.365, 15.121], [1.931, 8.442, 16.573], [6.769, 1.441, 14.874], [5.314, 6.077, 12.422], [9.275, 7.184, 19.594], [5.46, 0.886, 17.104], [9.574, 8.742, 13.087], [2.326, 3.286, 14.953], [6.49, 7.755, 16.619], [10.441, 2.87, 16.481], [0.44, 4.81, 19.051], [0.125, 9.753, 18.891], [0.421, 1.901, 18.38], [1.877, 1.834, 20.564], [1.386, 4.248, 16.216], [5.238, 2.199, 15.826], [8.643, 3.55, 12.432], [7.117, 4.461, 13.718], [2.222, 5.593, 19.192], [0.249, 8.309, 15.895], [5.072, 6.743, 17.416], [9.093, 5.828, 15.035], [9.557, 7.566, 14.556], [7.524, 2.132, 11.835]]}, "structure_after_r2SCAN": {"cell_angstrom": [10.5, 10.5, 30.0], "elements": "O O O O O Si Si O Si Si Si Si O O O O O O Si O O O Si O Si Si O Si Si O O O O O O Si O O O O Si O O O O Si Si Si O O O Si Si Si O O O O O O O Si O O O Si O O Si Si O O Hf Hf O Hf Hf O Hf O O O O O Hf O O O O Hf O O Hf Hf Hf Hf Hf O Hf O O Hf Hf O O O O O O O O Hf O O Hf O Hf O O O O O Hf O O Hf O O O O O Hf O O O O Hf O Hf O O O Hf O O O O Ta O O O O O Ta Ta Sc O O O O O Ta Sc O Ta O O O Ta O", "tags": "11100010101011010011110001001100010111001110101101010011110111000111000021212112221112111112212111112221211122222222222121111112212221112112122211111111111111111111111111", "positions_angstrom": [[6.919, 0.653, 9.699], [1.286, 7.907, 10.076], [8.669, 0.89, 16.33], [3.056, 2.138, 5.607], [9.836, 2.84, 7.899], [6.588, 8.017, 8.856], [6.418, 5.892, 13.274], [6.633, 6.939, 7.652], [2.803, 8.223, 9.624], [5.746, 5.693, 7.164], [6.296, 1.588, 10.89], [9.728, 3.36, 6.345], [8.838, 10.091, 10.934], [3.778, 0.177, 13.955], [7.892, 8.933, 8.702], [0.47, 0.23, 12.221], [4.562, 0.267, 6.774], [6.863, 2.815, 7.839], [7.983, 6.465, 11.016], [2.482, 1.712, 12.007], [8.738, 0.341, 13.641], [6.744, 7.238, 10.275], [1.737, 2.535, 6.44], [1.404, 1.349, 7.516], [3.181, 6.99, 7.02], [0.38, 6.548, 10.159], [0.522, 5.616, 8.848], [4.098, 9.515, 7.64], [9.503, 10.107, 12.396], [4.837, 8.425, 13.143], [2.936, 9.624, 8.792], [5.341, 8.984, 8.53], [10.031, 4.957, 6.47], [-0.056, 2.845, 12.164], [1.696, 6.51, 6.618], [0.873, 1.68, 11.588], [3.896, 8.156, 10.808], [2.77, 6.876, 12.698], [3.284, 7.019, 8.654], [5.412, 4.876, 8.525], [4.186, 9.177, 14.386], [0.676, 1.638, 9.974], [8.059, 4.88, 11.019], [1.871, 3.975, 7.209], [5.069, 0.93, 11.779], [6.883, 3.196, 6.245], [1.545, 5.857, 12.841], [3.863, 1.347, 12.757], [3.531, 8.483, 6.518], [2.109, 4.481, 13.436], [0.426, 2.668, 5.484], [4.182, 7.334, 12.148], [5.512, 3.273, 8.64], [0.095, 1.511, 8.472], [9.374, 7.063, 10.448], [7.695, 6.804, 12.679], [0.878, 5.628, 11.39], [6.117, 6.306, 14.825], [6.562, 4.777, 6.115], [7.927, 8.09, 15.522], [5.236, 9.002, 15.595], [8.302, 10.313, 9.418], [9.449, 0.382, 8.374], [4.343, 6.039, 6.439], [8.344, 2.953, 5.637], [8.113, 1.257, 14.785], [5.545, 2.832, 10.168], [0.507, 6.547, 13.837], [0.892, 5.282, 7.31], [4.426, 1.811, 6.398], [4.299, 2.592, 7.821], [5.72, 2.302, 5.549], [6.834, 1.687, 23.797], [-0.073, 2.966, 20.051], [1.581, 0.543, 24.216], [-0.253, 8.244, 20.11], [3.333, 1.694, 23.797], [3.225, 4.123, 18.451], [7.491, 4.528, 15.573], [1.578, 5.797, 24.224], [-0.169, 2.947, 22.218], [8.581, 8.237, 24.166], [6.469, 6.2, 19.667], [1.609, 10.193, 16.831], [4.987, 0.083, 18.715], [5.086, 0.543, 24.22], [0.808, 1.908, 14.782], [5.106, 9.054, 20.445], [1.579, 9.446, 20.518], [6.961, 8.052, 19.987], [8.52, 9.321, 20.576], [-0.172, 5.472, 22.41], [3.329, 6.947, 23.794], [1.63, 0.279, 18.803], [8.582, 9.604, 22.688], [6.833, 2.463, 20.168], [5.162, 5.165, 18.5], [5.696, 3.682, 16.292], [8.837, 0.503, 18.32], [8.743, 3.888, 17.119], [8.579, 5.795, 24.227], [-0.17, 1.69, 23.797], [5.082, 9.608, 22.692], [3.655, 6.277, 19.525], [5.081, 5.799, 24.224], [8.636, 2.825, 14.701], [3.264, 9.238, 18.53], [1.73, 4.225, 20.565], [6.834, 0.222, 22.399], [5.08, 2.985, 24.172], [8.582, 2.982, 24.18], [1.58, 9.611, 22.688], [1.578, 8.238, 24.16], [-0.17, 8.198, 22.207], [6.832, 6.944, 23.796], [-0.17, 0.225, 22.402], [8.581, 4.354, 22.705], [6.84, 2.945, 22.218], [5.077, 8.239, 24.166], [1.732, 6.849, 17.506], [3.332, 8.199, 22.208], [5.05, 1.451, 20.334], [8.352, 5.127, 18.705], [4.993, 4.02, 20.547], [7.245, 5.945, 17.173], [3.203, 8.076, 20.13], [3.315, 1.311, 18.654], [6.836, 8.194, 22.21], [3.33, 5.471, 22.411], [6.723, 3.754, 18.708], [3.334, 0.225, 22.404], [5.081, 4.359, 22.702], [1.583, 2.984, 24.172], [1.337, 6.92, 20.091], [6.512, 8.702, 18.118], [6.931, 0.76, 18.885], [-0.171, 6.946, 23.794], [8.61, 4.15, 20.55], [3.382, 2.762, 20.109], [8.58, 0.538, 24.218], [8.831, 1.692, 20.026], [6.833, 5.471, 22.41], [1.578, 4.358, 22.701], [3.333, 2.947, 22.215], [4.109, 2.592, 13.812], [3.223, 2.452, 16.174], [2.846, 8.417, 14.949], [1.668, 8.433, 16.372], [6.515, 1.314, 14.677], [5.193, 6.065, 12.236], [8.87, 7.031, 19.385], [5.17, 0.785, 16.904], [9.583, 8.589, 12.911], [2.082, 3.184, 14.833], [6.266, 7.622, 16.409], [10.148, 2.71, 16.282], [0.048, 4.688, 18.793], [-0.24, 9.579, 18.607], [0.051, 1.749, 18.177], [1.492, 1.701, 20.323], [1.118, 4.1, 16.116], [4.998, 2.106, 15.614], [8.568, 3.511, 12.374], [6.902, 4.37, 13.53], [1.841, 5.459, 18.849], [-0.019, 8.266, 15.719], [4.805, 6.61, 17.162], [8.901, 5.65, 14.832], [9.358, 7.413, 14.37], [7.485, 2.045, 11.836]]}, "run_times": ["melt and quench of 2 cells with the learned potential PET-MAD, 64 runs (170 atoms): 2,195 to 5,505 s each on 4 vCPUs (AMD EPYC, Intel Xeon).", "r²SCAN relaxation, 126 runs (170 atoms): 146 to 971 s each on 16 vCPUs (AMD EPYC, Intel Xeon).", "HSE06 single point, 4 runs (170 atoms): 446 to 531 s each on 16 vCPUs (AMD EPYC)."]}